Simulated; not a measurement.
{"material": "amorphous SiO₂/largely crystalline HfO₂ with an oxide layer of 75% Ta and 25% Lu", "family": "dipole layers between amorphous silica and largely crystalline hafnia", "design": {"dopant": "Lu", "codopant": "Ta", "share": 75}, "added_cations_1e14_per_cm2": {"Lu": 1.81, "Ta": 5.44}, "method": "Learned potentials made this structure. NEP89 quenched the two films, and PET-MAD relaxed them, and then, with every mass set to 25 u, melted the middle of the stack at 5000 K, held it at 3200 K for 4.5 ps, cooled it to 1400 K in 9 ps and then to 100 K, and relaxed it. r²SCAN at 500 eV (PAW, Γ point, dipole correction) then relaxed it for up to 12 steps, towards 0.12 eV/Å. Atoms tagged 0 stayed where the potentials put them, and those tagged 2 moved as one body. The undoped stacks' and crystalline oxides' values were calculated beforehand in the DFT code, with the same PAW files. A threshold shift is the vacuum step of a blank, which is the same stack with a layer of HfO₂, less this stack's.", "check_against_measurements": "This method missed its check: for six elements, differences between mean shifts were 0.32 V off, where 0.25 was allowed and predicting no change gives 0.44. That supports a large change's direction, and not its size. The other quantities are unchecked. No measured shift was compared for Lu.", "limits": "There is no silicon channel, gate metal or fixed charge, and the layer was put at the interface by hand. The potentials have no explicit long-range electrostatics. PET-MAD's energies favour large dipoles more than r²SCAN's do, so it probably exaggerates differences between layers. The slab's free faces can set its gap. The melt's height is fixed by an assumed volume for each oxide, which the added thickness mostly repeats.", "note": "This is one small glass. Its step scatters from glass to glass by 0.6 to 1.2 V, depending on the layer, so only the mean of many is a prediction. A state's shares are as the DFT code divides it among the atoms, and another division would give other shares.", "zero_of_the_shifts": "The blank only adds HfO₂ to HfO₂, which should shift nothing, yet its vacuum step lies 0.26 ± 0.05 V from that of the stack with no layer, for an unknown cause. So the zero of these shifts is unsure by about that much, and those from the blank were mostly more negative than the measured ones.", "threshold_shift_of_all_cells_V": {"mean": 0.035, "standard_error": 0.078, "cells": 127, "mean_from_the_stack_with_no_layer": 0.296}, "r2SCAN": {"vacuum_step_hafnia_less_silica_eV": -0.33, "slab_gap_eV": 3.877, "highest_filled_state_shares": {"O": 0.96, "Si": 0.0, "Hf": 0.03, "Lu": 0.0, "Ta": 0.0}, "lowest_empty_state_shares": {"O": 0.43, "Si": 0.06, "Hf": 0.03, "Lu": 0.01, "Ta": 0.47}, "threshold_shift_V": -1.532, "largest_force_left_eV_per_angstrom": 1.896, "dopants": {"Lu": {"effective_coordination_number": 4.86, "oxygen_bond_angstrom": 2.195, "share_of_its_oxygens_on_Si": 0.1, "share_of_its_oxygens_on_Hf": 0.5}, "Ta": {"effective_coordination_number": 4.57, "oxygen_bond_angstrom": 1.911, "share_of_its_oxygens_on_Si": 0.17, "share_of_its_oxygens_on_Hf": 0.5}}, "Si_O_Si_bridges": 45, "oxygens_on_one_Si": 6, "O_O_bonds": 0}, "structure_from_the_learned_potentials": {"cell_angstrom": [10.5, 10.5, 30.0], "elements": "O O O O Si O Si O O O O O Si O O Si Si Si O Si Si O O O Si O Si O O Si O O O Si O O O O O Si Si O O Si O O O O O Si Si O O O O O O Si Si O Si O O O Si Si O O Si O O Si O Hf Hf O O O O O O O O O O O O Hf O O Hf Hf O O O Hf Hf O O Hf O Hf Hf O Hf Hf Hf Hf O O Hf O Hf O O O O O O O O O O Hf O O O O Hf Hf Hf Hf O O O O Hf O Hf O O Hf O O O O O Lu O O O O O O Ta O Ta Ta O O O Ta Ta O O O Lu O Ta O", "tags": "01001111001000010100011011110001001000001110110010001011111100011010110121211222221112211222122211121112112111222212111121112122211212222221211111111111111111111111111111", "positions_angstrom": [[7.958, 3.794, 7.838], [6.099, 8.6, 10.306], [5.118, 6.359, 5.538], [9.864, 5.05, 6.288], [2.914, 9.641, 9.801], [0.976, 2.848, 10.093], [3.169, 4.39, 11.12], [6.218, 9.884, 14.997], [9.252, 0.925, 7.99], [0.346, 1.408, 5.857], [4.639, 4.494, 11.789], [6.62, 9.999, 7.852], [1.799, 3.466, 8.801], [5.679, 4.941, 7.627], [5.818, 0.955, 5.679], [1.748, 7.33, 11.382], [1.825, 1.175, 6.534], [6.211, 8.79, 11.947], [1.164, 7.209, 6.745], [4.845, 2.131, 6.23], [5.746, 4.946, 5.994], [6.336, 3.757, 9.876], [6.265, 2.357, 11.973], [1.703, 10.051, 6.54], [1.749, 1.871, 11.162], [4.896, 8.847, 12.879], [7.998, 6.291, 12.017], [7.152, 7.584, 12.502], [5.318, 7.782, 7.868], [0.31, 5.913, 7.319], [3.46, 8.271, 6.193], [2.677, 3.019, 11.983], [8.858, 8.914, 9.019], [5.643, 9.071, 8.801], [2.822, 8.496, 10.967], [2.117, 8.838, 8.619], [7.311, 4.863, 5.53], [4.976, 3.59, 5.478], [1.847, 2.175, 7.822], [2.095, 8.552, 7.02], [9.524, 7.506, 9.614], [9.731, 9.665, 12.8], [7.58, 0.811, 10.007], [9.296, 1.217, 6.36], [9.206, 5.85, 12.997], [3.189, 3.933, 9.552], [4.357, 10.012, 9.119], [9.771, 6.56, 8.345], [8.482, 6.677, 10.527], [6.4, 3.652, 8.311], [5.002, 7.804, 6.268], [8.697, 2.614, 5.784], [0.412, 7.579, 10.475], [8.28, 0.032, 5.811], [10.052, 0.202, 10.413], [8.72, 1.552, 12.262], [2.357, 5.79, 11.261], [8.871, 0.054, 9.291], [7.298, 1.144, 11.591], [1.347, 7.54, 12.935], [6.719, 10.214, 6.215], [3.318, 1.574, 5.956], [5.481, 2.404, 7.74], [0.836, 1.294, 12.361], [9.953, 0.544, 12.001], [8.514, 4.124, 6.342], [2.448, 0.603, 10.405], [6.064, 8.851, 5.59], [6.107, 3.89, 11.432], [6.858, 10.249, 12.218], [1.253, 4.799, 8.052], [4.729, 9.728, 14.293], [6.243, 2.442, 22.698], [6.003, 9.475, 19.956], [7.707, 2.44, 24.091], [2.617, 1.415, 19.299], [2.406, 3.729, 20.481], [0.99, 5.942, 22.701], [0.99, 9.447, 22.698], [0.992, 2.445, 22.708], [8.965, 9.455, 22.5], [3.754, 7.696, 24.457], [6.185, 2.269, 19.752], [0.869, 9.518, 15.219], [4.874, 4.096, 15.584], [6.56, 4.188, 24.52], [3.717, 9.456, 22.502], [7.906, 2.504, 20.528], [4.093, 3.283, 18.195], [3.752, 4.194, 24.468], [5.13, 7.69, 22.992], [7.712, 5.939, 24.09], [9.328, 8.826, 18.436], [1.315, 7.695, 24.51], [8.968, 2.443, 22.509], [5.124, 0.692, 22.99], [3.51, 8.05, 17.077], [2.659, 2.273, 15.882], [3.836, 8.825, 15.29], [10.374, 0.695, 22.993], [1.005, 9.709, 19.355], [2.78, 9.548, 20.319], [9.586, 9.542, 20.254], [6.565, 7.69, 24.516], [6.101, 5.805, 20.119], [0.962, 5.71, 17.52], [7.712, 9.444, 24.087], [0.79, 2.67, 19.874], [9.437, 7.494, 15.003], [10.399, 0.947, 20.868], [2.462, 5.942, 24.087], [6.239, 9.442, 22.702], [2.461, 2.444, 24.095], [9.0, 4.194, 24.464], [9.349, 3.519, 15.463], [1.308, 0.692, 24.519], [10.25, 4.069, 20.891], [8.663, 9.75, 16.24], [6.612, 9.242, 18.012], [4.976, 4.275, 20.979], [8.999, 0.692, 24.465], [2.466, 10.17, 17.196], [4.166, 5.968, 19.254], [9.415, 5.909, 20.132], [6.557, 0.692, 24.516], [4.694, 0.405, 20.75], [3.75, 0.695, 24.464], [1.311, 4.196, 24.522], [10.377, 7.695, 22.988], [4.235, 2.554, 20.149], [0.371, 9.508, 17.303], [10.376, 4.192, 22.996], [9.438, 5.919, 18.075], [8.967, 5.945, 22.504], [9.004, 7.696, 24.457], [3.719, 5.94, 22.504], [2.461, 9.447, 24.085], [3.717, 2.447, 22.51], [5.124, 4.189, 22.995], [2.457, 7.764, 20.884], [6.241, 5.938, 22.705], [2.748, 5.81, 20.576], [10.052, 7.693, 20.933], [7.722, 4.511, 20.535], [4.064, 9.005, 18.907], [0.621, 3.563, 17.958], [1.424, 7.743, 17.276], [3.846, 2.707, 14.305], [7.714, 10.498, 20.317], [7.118, 4.936, 12.052], [7.672, 7.044, 19.703], [6.394, 5.15, 18.219], [5.034, 0.843, 17.052], [5.501, 7.749, 20.893], [7.043, 10.475, 16.593], [7.779, 1.728, 16.866], [0.078, 8.485, 14.017], [9.532, 2.517, 17.087], [5.228, 6.95, 16.928], [0.461, 5.541, 15.58], [0.065, 1.052, 16.97], [4.72, 4.992, 17.22], [9.24, 5.385, 14.897], [1.03, 5.893, 19.55], [2.968, 5.817, 16.976], [4.248, 0.736, 13.967], [7.619, 7.116, 17.514], [7.728, 5.789, 15.786], [3.302, 1.34, 17.348], [9.178, 2.444, 19.024]]}, "structure_after_r2SCAN": {"cell_angstrom": [10.5, 10.5, 30.0], "elements": "O O O O Si O Si O O O O O Si O O Si Si Si O Si Si O O O Si O Si O O Si O O O Si O O O O O Si Si O O Si O O O O O Si Si O O O O O O Si Si O Si O O O Si Si O O Si O O Si O Hf Hf O O O O O O O O O O O O Hf O O Hf Hf O O O Hf Hf O O Hf O Hf Hf O Hf Hf Hf Hf O O Hf O Hf O O O O O O O O O O Hf O O O O Hf Hf Hf Hf O O O O Hf O Hf O O Hf O O O O O Lu O O O O O O Ta O Ta Ta O O O Ta Ta O O O Lu O Ta O", "tags": "01001111001000010100011011110001001000001110110010001011111100011010110121211222221112211222122211121112112111222212111121112122211212222221211111111111111111111111111111", "positions_angstrom": [[7.958, 3.794, 7.838], [6.174, 8.536, 10.244], [5.118, 6.359, 5.538], [9.864, 5.05, 6.288], [2.904, 9.625, 9.823], [0.975, 2.861, 10.084], [3.156, 4.429, 11.122], [6.39, 9.772, 14.693], [9.252, 0.925, 7.99], [0.346, 1.408, 5.857], [4.649, 4.497, 11.768], [6.62, 9.999, 7.852], [1.799, 3.466, 8.801], [5.679, 4.941, 7.627], [5.818, 0.955, 5.679], [1.655, 7.357, 11.454], [1.825, 1.175, 6.534], [6.329, 8.712, 11.873], [1.164, 7.209, 6.745], [4.845, 2.131, 6.23], [5.746, 4.946, 5.994], [6.351, 3.723, 9.877], [6.228, 2.349, 11.988], [1.703, 10.051, 6.54], [1.745, 1.871, 11.145], [4.978, 8.641, 12.725], [8.093, 6.237, 11.966], [7.349, 7.587, 12.482], [5.318, 7.782, 7.868], [0.31, 5.913, 7.319], [3.46, 8.271, 6.193], [2.729, 2.994, 11.925], [8.858, 8.914, 9.019], [5.643, 9.071, 8.801], [2.759, 8.501, 11.0], [2.117, 8.838, 8.619], [7.311, 4.863, 5.53], [4.976, 3.59, 5.478], [1.847, 2.175, 7.822], [2.095, 8.552, 7.02], [9.516, 7.502, 9.605], [9.759, 9.663, 12.688], [7.574, 0.848, 9.97], [9.296, 1.217, 6.36], [9.378, 5.738, 12.806], [3.177, 3.984, 9.546], [4.357, 10.012, 9.119], [9.771, 6.56, 8.345], [8.462, 6.618, 10.446], [6.4, 3.652, 8.311], [5.002, 7.804, 6.268], [8.697, 2.614, 5.784], [0.404, 7.571, 10.427], [8.28, 0.032, 5.811], [10.057, 0.268, 10.374], [8.7, 1.567, 12.239], [2.334, 5.812, 11.333], [8.867, 0.059, 9.29], [7.293, 1.14, 11.562], [1.08, 7.581, 12.93], [6.719, 10.214, 6.215], [3.318, 1.574, 5.956], [5.481, 2.404, 7.74], [0.819, 1.342, 12.34], [9.953, 0.563, 11.976], [8.514, 4.124, 6.342], [2.447, 0.608, 10.384], [6.064, 8.851, 5.59], [6.121, 3.899, 11.428], [6.864, 10.218, 12.116], [1.253, 4.799, 8.052], [4.865, 9.519, 14.135], [6.847, 2.437, 22.348], [6.645, 9.41, 19.528], [8.312, 2.434, 23.741], [3.257, 1.4, 19.013], [3.022, 3.689, 20.141], [1.594, 5.937, 22.351], [1.595, 9.441, 22.348], [1.597, 2.44, 22.358], [9.57, 9.45, 22.15], [4.358, 7.691, 24.107], [6.821, 2.306, 19.529], [1.22, 9.225, 15.108], [5.534, 3.815, 15.142], [7.164, 4.182, 24.17], [4.322, 9.451, 22.151], [8.587, 2.551, 20.191], [4.77, 3.2, 17.887], [4.357, 4.189, 24.118], [5.734, 7.685, 22.641], [8.317, 5.934, 23.74], [10.006, 8.998, 17.99], [1.92, 7.69, 24.16], [9.573, 2.438, 22.158], [5.728, 0.687, 22.64], [4.256, 7.648, 16.964], [3.206, 2.278, 15.668], [4.178, 8.552, 15.21], [10.978, 0.69, 22.643], [1.703, 9.653, 19.194], [3.497, 9.487, 20.069], [10.192, 9.549, 19.88], [7.17, 7.685, 24.166], [6.736, 5.803, 19.739], [1.591, 5.507, 17.175], [8.317, 9.438, 23.737], [1.42, 2.645, 19.512], [9.609, 7.116, 15.145], [10.946, 0.967, 20.489], [3.067, 5.937, 23.737], [6.844, 9.436, 22.351], [3.065, 2.438, 23.745], [9.604, 4.189, 24.114], [10.118, 3.209, 15.012], [1.913, 0.687, 24.169], [10.817, 4.009, 20.528], [8.917, 9.56, 15.243], [7.237, 9.085, 17.535], [5.488, 4.36, 20.595], [9.604, 0.686, 24.115], [3.127, 10.227, 16.951], [4.768, 6.138, 18.795], [10.051, 5.887, 19.778], [7.161, 0.687, 24.166], [5.354, 0.354, 20.396], [4.355, 0.69, 24.114], [1.916, 4.191, 24.172], [10.982, 7.69, 22.638], [4.863, 2.522, 19.875], [1.307, 9.365, 17.167], [10.981, 4.186, 22.646], [10.091, 5.786, 17.738], [9.571, 5.94, 22.154], [9.609, 7.691, 24.107], [4.324, 5.935, 22.154], [3.066, 9.442, 23.735], [4.322, 2.442, 22.159], [5.729, 4.183, 22.645], [3.131, 7.697, 20.571], [6.846, 5.933, 22.355], [3.429, 5.765, 20.198], [10.636, 7.686, 20.553], [8.33, 4.542, 20.222], [4.731, 8.947, 18.578], [1.286, 3.413, 17.593], [2.195, 7.538, 17.144], [4.254, 2.526, 13.96], [8.322, 10.429, 19.898], [7.137, 4.936, 12.044], [8.295, 7.004, 19.219], [6.968, 4.989, 17.913], [5.696, 0.811, 16.725], [6.168, 7.743, 20.546], [7.464, 10.331, 16.124], [8.404, 1.479, 16.437], [-0.16, 8.541, 14.148], [10.122, 2.298, 16.704], [5.935, 6.66, 16.385], [0.996, 5.407, 15.264], [0.634, 0.837, 16.695], [5.411, 4.75, 16.743], [9.766, 5.082, 14.615], [1.674, 5.785, 19.219], [3.63, 5.502, 16.599], [4.305, 0.484, 13.768], [8.235, 6.817, 17.009], [8.276, 5.07, 15.629], [3.969, 1.364, 17.078], [9.726, 2.459, 18.597]]}, "run_times": ["melt and quench of 2 cells with the learned potential PET-MAD, 64 runs (170 atoms): 3,289 to 6,056 s each on 4 vCPUs (AMD EPYC, Intel Xeon).", "r²SCAN relaxation, 127 runs (170 atoms): 133 to 1,243 s each on 16 vCPUs (AMD EPYC, Intel Xeon).", "HSE06 single point, 4 runs (170 atoms): 658 to 1,104 s each on 16 vCPUs (AMD EPYC, Intel Xeon)."]}